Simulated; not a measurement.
{"formula": "CuAlSe2", "space_group": "R3m", "property": "electric field gradients and quadrupole couplings", "method": {"name": "r²SCAN", "program": "dft", "known_error": "In our tests on 74 crystals, 83 quadrupole couplings of various elements lay typically 10% from the measured ones, and within 25% four times in five, though small ones can be far off."}, "notes": ["The gradients are for atoms at rest. Vzz is the tensor's principal value of largest size. A coupling is the size of eQVzz/h, for the isotope's tabulated quadrupole moment Q (Stone, IAEA, INDC(NDS)-0833, 2021). A site's number counts its element's sites in the structure's order.", "The remaining notes are on the crystal's structure and ground state.", "r²SCAN puts Cu's and Ag's filled d levels too high, so such a compound's gap is typically 0.6 to 1.1 eV too narrow, and can close."], "caution": "Some of these results are doubtful; see the notes after them.", "structure": {"cell": {"a": 3.974, "c": 19.153}, "sites": [["Cu", "3a", 0, 0, 0], ["Al", "3a", 0, 0, 0.4798], ["Se", "3a", 0, 0, 0.3599], ["Se", "3a", 0, 0, 0.8664]], "relaxed_in": "r²SCAN", "starting_structure": "a calculated one from the Alexandria database"}, "values": {"sites": {"Cu": {"Vzz_1e21_V_per_m2": 7.46, "asymmetry": 0.0, "Vzz_axis": "along c (towards a neighbouring Se)", "isotope": "63Cu", "quadrupole_coupling_size_MHz": 39.7, "highest_NQR_line_MHz": 19.8}, "Al": {"Vzz_1e21_V_per_m2": -2.51, "asymmetry": 0.0, "isotope": "27Al", "quadrupole_coupling_size_MHz": 8.91, "highest_NQR_line_MHz": 2.67}, "Se1": {"Vzz_1e21_V_per_m2": 12.8, "asymmetry": 0.0}, "Se2": {"Vzz_1e21_V_per_m2": -12.2, "asymmetry": 0.0}}}, "ground_state": {"method": "r²SCAN", "program": "dft", "energy_above_hull_meV_per_atom": 99, "magnetic_order": "none"}, "notes_on_the_results": {"notes": ["By Löwdin's projections, Cu's d orbitals hold 9.83 electrons, and dxy + dx²−y² − (dxz + dyz)/2 − dz² is +0.02, with z along the axis of Vzz. These counts move charge from anions to cations, so they compare only between sites with like neighbours, and to about 0.03 electron. A positive imbalance makes Vzz more positive, but uneven p orbitals, which aren't counted, often outweigh it.", "At Al, Se1 and Se2, a coarser mesh of k-points may change the gradient by up to a quarter, or by 0.04 × 10²¹ V/m² where it is small.", "The remaining notes are on the crystal's structure and ground state.", "The crystal lies 99 meV per atom above another structure of this formula, a measured one (COD 1542202) in space group I-42d."]}, "run_times": {"this_property": ["r²SCAN single point with electric field gradients, 2 runs (4 atoms): 14 s (5,324 k-points) and 18 s (10,976 k-points) on 16 vCPUs (AMD EPYC).", "r²SCAN single point (4 atoms, 2,704 k-points): 21 s on 4 vCPUs (AMD EPYC).", "Together these used 9.9 vCPU-minutes."]}}